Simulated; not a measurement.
{"formula": "LiPbMnO4", "space_group": "Imma", "property": "Bader charges", "method": {"name": "r²SCAN+U (U = 1.7 eV on Mn), with Bader's analysis of the density", "program": "our DFT code", "known_error": "In our tests on over 100 crystals, our DFT code's and VASP's mean charges of an element differed by 0.01 e in the median, and by about 0.3 e at most, in perchlorates, where our DFT code's match a calculation with all the electrons."}, "notes": ["A Bader charge is not an oxidation state: in a salt it's usually smaller, and in an alloy it also counts how the atoms share the space.", "Our own script averages the atoms' charges, and gives any maximum of the density on a bond between two like atoms of a non-metal or metalloid to those atoms.", "The values leave out spin–orbit coupling.", "The remaining notes are on the crystal's structure and ground state.", "In our tests on oxides, the gap in r²SCAN with a U missed measured ones by 0.5 eV on average, and was about as often too wide as too narrow.", "r²SCAN+U can choose the wrong magnetic order, or give one to a crystal that really has none."], "values": {"mean_charges_e": {"Li": 0.91, "Pb": 2.09, "Mn": 1.8, "O": -1.2}, "mean_basin_volumes_Å3": {"Li": 3.6, "Pb": 13.9, "Mn": 8.2, "O": 15.4}}, "structure": {"cell": {"a": 5.827, "b": 6.434, "c": 9.296}, "sites": [["Li", "4e", 0, 0.25, 0.6304], ["Pb", "4a", 0, 0, 0], ["Mn", "4c", 0.25, 0.25, 0.25], ["O", "8h", 0, 0.0469, 0.2396], ["O", "8i", 0.2454, 0.25, 0.0026]], "relaxed_in": "r²SCAN+U (U = 1.7 eV on Mn)", "starting_structure": "a calculated one from the Alexandria database"}, "ground_state": {"method": "r²SCAN+U", "program": "our DFT code", "energy_above_hull_meV_per_atom": 125, "magnetic_order": "antiferromagnetic"}, "run_times": {"this_property": ["Our DFT code, r²SCAN+U single point with Bader charges (14 atoms, 240 k-points, spin-polarised): 36 s on 16 vCPUs (Intel Xeon)."]}}